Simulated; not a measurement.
{"formula": "Sr3Fe2TeO9", "space_group": "P-3c1", "property": "lattice thermal conductivity", "of": {"temperature_K": 300}, "method": {"name": "harmonic phonons by finite displacements in r²SCAN+U", "program": "Our DFT code for the forces and phonopy 4.13 for the interpolation, with our own scripts for the force constants and sums", "known_error": "In our tests of r²SCAN, 11 of 136 crystals with a measured structure had an imaginary mode, and in 7 crystals whose lowest mode was at 20i to 73i cm⁻¹, VASP's lay within 9 cm⁻¹ of it."}, "notes": ["The values leave out spin–orbit coupling.", "The remaining notes are on the crystal's structure and ground state.", "In our tests on oxides, the gap in r²SCAN with a U missed measured ones by 0.5 eV on average, and was about as often too wide as too narrow.", "r²SCAN+U can choose the wrong magnetic order, or give one to a crystal that really has none."], "caution": "Some of these results are doubtful; see the notes after them.", "structure": {"cell": {"a": 5.596, "c": 13.686}, "sites": [["Sr", "2a", 0, 0, 0.25], ["Sr", "4d", "1/3", "2/3", 0.0886], ["Fe", "4d", "1/3", "2/3", 0.3246], ["Te", "2b", 0, 0, 0], ["O", "6f", 0.4642, 0, 0.25], ["O", "12g", 0.1238, 0.3227, 0.9197]], "relaxed_in": "r²SCAN+U (U = 2.5 eV on Fe)", "starting_structure": "a calculated one from the Open Quantum Materials Database"}, "values": {"conductivity_W_per_m_K": null}, "ground_state": {"method": "r²SCAN+U", "program": "our DFT code", "energy_above_hull_meV_per_atom": 0, "magnetic_order": "antiferromagnetic"}, "notes_on_the_results": {"notes": ["No conductivity was calculated, since the Boltzmann equation needs every phonon to be real.", "There are imaginary modes at 1 of the 4 wavevectors that were calculated. The lowest calculated mode is 31i cm⁻¹ at Γ. It has 95% of its kinetic energy on O. O moves furthest. So the crystal would distort at 0 K, unless zero-point motion prevents it. Heat can make such a structure stable, which harmonic phonons can't show."]}, "run_times": {"this_property": ["Our DFT code, r²SCAN+U single point, 75 runs (spin-polarised): from 19 s (30 atoms, 72 k-points) to 4.0 min (60 atoms, 36 k-points) on 16 vCPUs, summing to 2.7 h.", "Our DFT code, PBEsol+U single point (30 atoms, 36 k-points, spin-polarised): 56 s on 4 vCPUs (Intel Xeon).", "Our DFT code, PBEsol+U single point (30 atoms, 144 k-points, spin-polarised): 43 s on 16 vCPUs (Intel Xeon).", "Our DFT code, PBEsol+U relaxation (30 atoms, 36 k-points, spin-polarised, 6 steps): 18 s on 16 vCPUs (Intel Xeon).", "Our DFT code, PBEsol+U single point with band energies, 2 runs (30 atoms, 144 k-points, spin-polarised): 17 s (bands at 17 k-points) and 79 s (bands at 34 k-points) on 16 vCPUs.", "Our DFT code, PBEsol+U DFPT permittivity and Born charges with their ground state (30 atoms, 50 k-points, further k-points of its own for the field's response, spin-polarised): 2.1 min on 16 vCPUs (Intel Xeon).", "phonopy, phonon spectrum and thermal properties from given force constants (30 atoms): 13 s on 4 vCPUs (AMD EPYC).", "phonopy, phonon density of states from given force constants (30 atoms): 7 s on 4 vCPUs (AMD EPYC).", "Together these used 45 vCPU-hours."]}}